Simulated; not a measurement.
{"formula": "Na3InSb2", "space_group": "P2_1/c", "property": "orbital make-up of the electronic states", "method": {"name": "r²SCAN+rVV10, with Löwdin's projections of the states", "program": "our DFT code", "known_error": "In our tests on 61 crystals, our DFT code and VASP agreed within 0.05 eV on a centre and 1 point on a share nine times in ten, but another choice of orbitals often changes a share by 10 to 60% of itself, and typically moves a centre by 0.1 eV, or by 0.3 for an early metal's d and 0.7 for a metal's p."}, "notes": ["Our DFT code projects the states on free atoms' orbitals, made orthogonal by Löwdin's method, and our own script averages over energy, so counts and shares are approximate.", "A shell's centre is the mean energy of the middle 80% of its filled states, over all its element's atoms, and its marks are the means around their 10% and 90% points. Its count includes its share of the bonds, so a formally empty shell has one too.", "Energies are from the valence-band top, and states are counted down to −17 eV. A shell may have gaps between its marks, so its centre is a mean and needn't be a level. Weight in a distant band can pull a mark far out, and the centre too.", "The shares of the highest filled and the lowest empty state are means over any states that are degenerate with them. Those within 0.3 eV can differ, since a flatter band nearby can outweigh that state.", "The rest of the states lies in shells that aren't named, such as most elements' outer s, or in no orbital, as between the atoms. Most metals' empty p shells aren't projected on, so their neighbours' counts and shares take in part of that weight.", "These states are calculated without spin–orbit coupling, which would split In 5p and Sb 5p.", "The remaining notes are on the crystal's structure and ground state.", "Without spin–orbit coupling, a narrow gap in r²SCAN+rVV10 of a compound of Sb, Te, Hg or Tl can be too wide as well as too narrow.", "With spin–orbit coupling a gap in r²SCAN+rVV10 is usually too narrow, so it needn't be nearer the real one than the gap without."], "caution": "The crystal's structure or ground state is in some doubt; see the notes after the results.", "structure": {"cell": {"a": 10.286, "b": 7.907, "c": 16.587, "beta": 92.92}, "sites": [["Na", "4e", 0.0626, 0.0104, 0.3935], ["Na", "4e", 0.1163, 0.1527, 0.047], ["Na", "4e", 0.1769, 0.5126, 0.3628], ["Na", "4e", 0.3131, 0.0294, 0.6473], ["Na", "4e", 0.3708, 0.1531, 0.2974], ["Na", "4e", 0.4295, 0.5313, 0.6081], ["In", "4e", 0.1399, 0.6471, 0.7079], ["In", "4e", 0.375, 0.6379, 0.9573], ["Sb", "4e", 0.093, 0.2201, 0.2261], ["Sb", "4e", 0.1496, 0.7388, 0.538], ["Sb", "4e", 0.3716, 0.2287, 0.4773], ["Sb", "4e", 0.3803, 0.7428, 0.7908]], "relaxed_in": "r²SCAN+rVV10", "starting_structure": "a measured one from the Crystallography Open Database"}, "values": {"filled_shells": {"In 5s": {"electrons_per_atom": 1.2, "centre_eV": -5.91, "lower_mark_eV": -9.7, "upper_mark_eV": -3.7}, "In 5p": {"electrons_per_atom": 2.0, "centre_eV": null, "lower_mark_eV": null, "upper_mark_eV": -1.2}, "Sb 5s": {"electrons_per_atom": 1.6, "centre_eV": -8.71, "lower_mark_eV": -9.7, "upper_mark_eV": -5.3}, "Sb 5p": {"electrons_per_atom": 4.2, "centre_eV": -1.68, "lower_mark_eV": -4.0, "upper_mark_eV": -0.5}}, "shares_within_0.3_eV_of_the_valence_band_top_percent": {"Sb 5p": 94, "In 5p": 2, "the rest": 3}, "shares_within_0.3_eV_of_the_conduction_band_bottom_percent": {"Sb 5p": 35, "In 5s": 29, "In 5p": 9, "Sb 5s": 6, "the rest": 23}, "shares_of_the_highest_filled_state_percent": {"Sb 5p": 97, "In 5p": 1, "the rest": 2}, "shares_of_the_lowest_empty_state_percent": {"Sb 5p": 32, "In 5s": 30, "In 5p": 7, "Sb 5s": 6, "the rest": 25}}, "ground_state": {"method": "r²SCAN+rVV10", "program": "our DFT code", "energy_above_hull_meV_per_atom": 0, "magnetic_order": "none"}, "notes_on_the_results": {"notes": ["Part of In 5p lies far down, among the s bands, which pull its lower mark down to −8.9 eV, and can pull its centre too, which comes out at −3.68 eV, so neither is given as a value.", "The remaining notes are on the crystal's structure and ground state.", "The ground state's band edges weren't searched for again with spin–orbit coupling, so its gap with that may be too wide."]}, "run_times": {"this_property": ["Our DFT code, r²SCAN+rVV10 single point with density of states (48 atoms, 36 k-points, 168-point k-mesh for the density of states): 5.3 min on 16 vCPUs (Intel Xeon)."]}}